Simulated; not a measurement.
{"formula": "LaYSi", "space_group": "I4/mmm", "property": "magnetic moments under pressure", "method": {"name": "r²SCAN, from cells of slightly less and more volume with the shape and atoms relaxed, at 0 K", "program": "dft", "known_error": "In our tests of r²SCAN on three strongly magnetic metals, the net moment's fall with pressure was within 12% of the measured one in two of them, but three times too small in YFe₂, and in 29 crystals whose d ln m/d ln V was 1 or more, another meta-GGA found no magnetic order in half, and typically differed by a factor of two in the rest."}, "notes": ["The remaining notes are on the crystal's structure and ground state.", "r²SCAN can give a metal moments that are too large, or that the real one lacks, and can choose the wrong order."], "values": {"log_moment_slope_with_log_volume": 1.7, "hydrostatic_bulk_modulus_GPa": 57.0}, "structure": {"cell": {"a": 4.522, "c": 16.634}, "sites": [["La", "4e", 0, 0, 0.1812], ["Y", "4c", 0, 0.5, 0], ["Si", "4e", 0, 0, 0.3754]], "relaxed_in": "r²SCAN", "starting_structure": "a guess, made by putting other elements into another crystal's structure, and relaxing or resizing it with learned potentials"}, "ground_state": {"method": "r²SCAN", "program": "dft", "energy_above_hull_meV_per_atom": 35, "magnetic_order": "ferromagnetic"}, "notes_on_the_results": {"notes": ["With 2% less and more volume (steps of 0.02 in ln V), and the shape and atoms relaxed, in the same magnetic order, the pressure changes by +1.18 and −1.10 GPa, which is a bulk modulus of 57.0 GPa. Each 1% of volume changes a by 0.37% and c by 0.25%.", "The integral of the spin density's size, which is 0.36 μB per atom, changes by −3.42% when squeezed and by +3.40% when stretched, so d ln m/d ln V is 1.70. The net moment changes by −0.029 and +0.029 μB per formula unit."]}, "run_times": {"this_property": ["r²SCAN relaxation in a fixed cell, 5 runs (6 atoms, 512 k-points, spin-polarised): from 6 s (1 step) to 25 s (4 steps) on 16 vCPUs, summing to 67 s."]}}